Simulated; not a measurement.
{"material": "Ba₀.₅Sr₀.₅HfO₃/Ca₀.₅Pb₀.₅SnO₃ on PrScO₃(001)", "family": "junctions of perovskite oxides", "design": {"substrate": "PrScO3", "face": "001", "first": "Ba0.5Sr0.5HfO3", "second": "Ca0.5Pb0.5SnO3"}, "junction": "Ba₀.₅Sr₀.₅HfO₃/Ca₀.₅Pb₀.₅SnO₃ on PrScO₃(001)", "structure": "perovskite", "substrate": "PrScO₃", "face": "(001)", "method": {"program": "dft", "version": "0.2.0 for most permittivities and relaxations of superlattices", "settings": "PAW at 520 eV. Each layer is relaxed in r²SCAN as a strained bulk crystal. Its band edges are those of a dielectric-dependent hybrid, which is PBE0 with its share of exact exchange set once to the inverse of the layer's electronic permittivity in r²SCAN. r²SCAN adds the shifts from a finer k-mesh and from spin–orbit coupling. The potentials at the atoms of an r²SCAN superlattice line up the two layers, whose middles are held while the interfaces relax, and the barriers are the mean of its two interfaces'."}, "check_against_measurements": {"summary": "The barrier for holes was compared with five measured junctions (Schafranek et al., 2011; Treske et al., 2015; Baniecki et al., 2017; Kim et al., 2019; Hoffmann et al., 2026), which are too few for a verdict. Two of the five are photoemission values that their authors think 0.3 and 0.4 eV too small, and two more junctions were left out since laboratories disagree. Its mean error was 0.58 eV in a value, more than the measured values' mean size of 0.34 eV, and 0.43 eV in a change between two junctions, which beats predicting no change (0.73 eV) only through one of the five. Two barriers calculated as 1.1 eV were measured as 0.16 and 0.30 eV, and one calculated as −0.54 eV as 0.15 eV. HSE06, which hadn't been chosen beforehand, did better on the same five, with 0.37 eV in a value and 0.16 eV in a change. The barrier for electrons did worse than predicting no change, with a mean error of 1.2 eV on six junctions, whose values were derived from valence offsets and gaps, or from tunnelling fits that their authors call underestimates (Kim et al., 2017 and 2019; Cho et al., 2021). Alloys and the gaps are unchecked.", "properties": {"barrier for holes": {"bar": "missed, with too few cases, an error in a change of 0.43 eV, against a bar of 0.35 and 0.73 for predicting no change, and an error in a value of 0.58 eV, against a bar of 0.17", "least_change_taken_as_resolved": "0.75 eV"}}, "failed": {"barrier for electrons": "an error in a change of 0.83 eV, against a bar of 0.13 and 0.27 for predicting no change"}}, "warnings": "An alloy is one small ordered cell, the interfaces are undoped, and the atoms don't vibrate. Whether a layer could be grown, or would relax its strain, separate or take another structure, is untested. Each bulk layer keeps a centre of inversion, so a ferroelectric is calculated unpolarised. The superlattice's free planes can polarise. In five junctions with a titanate, barring their moves in the plane changed the r²SCAN line-up by up to 0.05 eV. Relaxed in the DFT code's r²SCAN, eleven alloys' lattice constants lay from 0.1% below to 0.8% above the interpolated ones, so an alloy's strains can be out by that much. Two B cations in equal amounts are in rock-salt order, whose gap may be far from a random alloy's. The layers share an AO plane at one interface and a BO₂ plane at the other, and the barriers are the mean of the two. Those planes leave no charge even where the cations' valences differ, so any electron gas is left out.", "definitions": "The barrier for electrons is the second layer's conduction edge less the first's, and that for holes is the first's valence edge less the second's. Of the four methods, the last is the result, and the only one that the check against measurements speaks of. The substrate only sets the lattice in the plane. Strain is positive under tension, against a lattice that in an alloy is interpolated linearly between calculated ones.", "barriers_from_the_first_layer_into_the_second_eV": {"r²SCAN": {"electrons": -1.394, "holes": -0.866}, "HSE06": {"electrons": -1.555, "holes": -1.073}, "dielectric-dependent hybrid": {"electrons": -1.645, "holes": -1.199}, "that hybrid with spin–orbit coupling": {"electrons": -1.569, "holes": -1.139}}, "calculated_alignment": "straddling (type I)", "layers": [{"material": "Ba₀.₅Sr₀.₅HfO₃", "is_an_ordered_model_of_an_alloy": true, "strains_along_the_cell_vectors_in_the_plane_percent": [-2.33, -2.33], "principal_strains_in_the_plane_percent": [-2.33, -2.33], "strain_along_the_growth_percent": 2.04, "mean_bonds_A": {"Hf–O": 2.07}, "mean_B_O_B_angles_degrees": {"in the plane": 159.4, "across the plane": 180.0}, "electronic_permittivity_r2scan": 4.24, "share_of_exact_exchange": 0.236, "orbitals_of_the_edges_r2scan": {"valence": {"O 2p": 0.972, "Hf 5p": 0.009, "Hf 4f": 0.01, "Ba 5p": 0.009}, "conduction": {"O 2p": 0.022, "Hf 5d": 0.977}}, "gap_eV": {"r²SCAN": 4.515, "HSE06": 5.537, "dielectric-dependent hybrid": 6.166, "that hybrid with spin–orbit coupling": 6.011}, "structure_before_relaxing_A": {"symbols": ["O", "O", "O", "O", "O", "O", "O", "O", "O", "O", "O", "O", "Hf", "Hf", "Hf", "Hf", "Ba", "Sr", "Ba", "Sr"], "cell": [[5.708, 0.0, 0.0], [0.0, 5.708, 0.0], [0.0, 0.0, 8.381583]], "positions": [[1.2843, 1.5697, -0.209556], [4.1383, 1.2843, 0.209556], [1.5697, 4.4237, -0.209556], [4.4237, 4.1383, 0.209556], [0.285377, 0.0, 2.095396], [2.568623, 2.854, 2.095396], [1.5697, 1.2843, 4.400348], [4.4237, 1.5697, 3.981235], [1.2843, 4.1383, 4.400348], [4.1383, 4.4237, 3.981235], [-0.285377, 0.0, 6.286187], [3.139377, 2.854, 6.286187], [0.0, 0.0, 0.0], [2.854, 2.854, 0.0], [0.0, 0.0, 4.190792], [2.854, 2.854, 4.190792], [2.854, 0.0, 2.095396], [0.0, 2.854, 2.095396], [2.854, 0.0, 6.286187], [0.0, 2.854, 6.286187]]}, "structure_after_relaxing_A": {"symbols": ["O", "O", "O", "O", "O", "O", "O", "O", "O", "O", "O", "O", "Hf", "Hf", "Hf", "Hf", "Ba", "Sr", "Ba", "Sr"], "cell": [[5.708, 0.0, 0.0], [0.0, 5.708, 0.0], [0.0, -2.6e-05, 8.432947]], "positions": [[1.147875, 1.706099, 8.433148], [4.040652, 1.186652, -0.000172], [1.667348, 4.521322, 8.433119], [4.560125, 4.001875, -0.000201], [-0.000181, -6e-06, 2.108237], [2.854379, 2.853994, 2.108237], [1.667348, 1.186639, 4.216301], [4.560125, 1.706112, 4.216674], [1.147875, 4.001862, 4.216272], [4.040652, 4.521335, 4.216646], [5.708181, -1.9e-05, 6.32471], [2.853621, 2.853981, 6.32471], [-0.0, 0.0, -0.0], [2.854, 2.854, -0.0], [-0.0, -1.3e-05, 4.216473], [2.854, 2.853987, 4.216473], [2.854031, -6e-06, 2.108237], [-0.000121, 2.853994, 2.108237], [2.853969, -1.9e-05, 6.32471], [0.000121, 2.853981, 6.32471]]}}, {"material": "Ca₀.₅Pb₀.₅SnO₃", "is_an_ordered_model_of_an_alloy": true, "strains_along_the_cell_vectors_in_the_plane_percent": [0.56, 0.56], "principal_strains_in_the_plane_percent": [0.56, 0.56], "strain_along_the_growth_percent": -0.42, "mean_bonds_A": {"Sn–O": 2.07}, "mean_B_O_B_angles_degrees": {"in the plane": 153.5, "across the plane": 151.2}, "electronic_permittivity_r2scan": 4.73, "share_of_exact_exchange": 0.212, "orbitals_of_the_edges_r2scan": {"valence": {"O 2s": 0.005, "O 2p": 0.723, "Sn 5p": 0.007, "Pb 6s": 0.257, "Pb 6p": 0.005}, "conduction": {"O 2s": 0.14, "O 2p": 0.284, "Sn 5s": 0.498, "Ca 4s": 0.023, "Pb 6s": 0.05}}, "gap_eV": {"r²SCAN": 2.255, "HSE06": 2.91, "dielectric-dependent hybrid": 3.322, "that hybrid with spin–orbit coupling": 3.302}, "structure_before_relaxing_A": {"symbols": ["O", "O", "O", "O", "O", "O", "O", "O", "O", "O", "O", "O", "Sn", "Sn", "Sn", "Sn", "Ca", "Pb", "Ca", "Pb"], "cell": [[5.708, 0.0, 0.0], [0.0, 5.708, 0.0], [0.0, 0.0, 7.999969]], "positions": [[1.2843, 1.5697, -0.200001], [4.1383, 1.2843, 0.200001], [1.5697, 4.4237, -0.200001], [4.4237, 4.1383, 0.200001], [0.285397, 0.0, 1.999992], [2.568603, 2.854, 1.999992], [1.2843, 1.5697, 4.199986], [4.1383, 1.2843, 3.799983], [1.5697, 4.4237, 4.199986], [4.4237, 4.1383, 3.799983], [-0.285397, 0.0, 5.999977], [3.139397, 2.854, 5.999977], [0.0, 0.0, 0.0], [2.854, 2.854, 0.0], [0.0, 0.0, 3.999985], [2.854, 2.854, 3.999985], [2.854, 0.0, 1.999992], [0.0, 2.854, 1.999992], [2.854, 0.0, 5.999977], [0.0, 2.854, 5.999977]]}, "structure_after_relaxing_A": {"symbols": ["O", "O", "O", "O", "O", "O", "O", "O", "O", "O", "O", "O", "Sn", "Sn", "Sn", "Sn", "Ca", "Pb", "Ca", "Pb"], "cell": [[5.708, 0.0, 0.0], [0.0, 5.708, 0.0], [0.0, 0.0, 7.993407]], "positions": [[1.254408, 1.592603, 7.636687], [4.028933, 1.185288, 0.388613], [1.679067, 4.522712, 7.604793], [4.453592, 4.115397, 0.35672], [0.547818, 0.015286, 1.998352], [2.429658, 3.076027, 1.998352], [1.254408, 1.592603, 4.353423], [4.028933, 1.185288, 3.60809], [1.679067, 4.522712, 4.385317], [4.453592, 4.115397, 3.639984], [5.160182, -0.015286, 5.995055], [3.278342, 2.631973, 5.995055], [-0.0, 0.0, -0.0], [2.854, 2.854, -0.0], [-0.0, 0.0, 3.996703], [2.854, 2.854, 3.996703], [2.910882, -0.22836, 1.998352], [-0.067399, 2.728324, 1.998352], [2.797118, 0.22836, 5.995055], [0.067399, 2.979676, 5.995055]]}}], "superlattice": {"thicknesses_A": {"Ba₀.₅Sr₀.₅HfO₃": 23.2, "Ca₀.₅Pb₀.₅SnO₃": 26.0}, "atoms_held": [1, 3, 6, 8, 11, 14, 17, 20, 23, 26, 29, 31, 34, 36, 39, 42, 45, 48, 51, 53, 56, 59, 63, 66, 70, 73, 76, 79, 82, 85, 89, 92, 95, 98, 102, 105, 108, 111, 115, 118], "structure_before_relaxing_A": {"symbols": ["O", "O", "O", "O", "O", "O", "O", "O", "O", "O", "O", "O", "O", "O", "O", "O", "O", "O", "O", "O", "O", "O", "O", "O", "O", "O", "O", "O", "O", "O", "O", "O", "O", "Hf", "Hf", "Hf", "Hf", "Hf", "Hf", "Hf", "Hf", "Hf", "Hf", "Hf", "Ba", "Ba", "Ba", "Sr", "Sr", "Sr", "Ba", "Ba", "Sr", "Sr", "Sr", "O", "O", "O", "O", "O", "O", "O", "O", "O", "O", "O", "O", "O", "O", "O", "O", "O", "O", "O", "O", "O", "O", "O", "O", "O", "O", "O", "O", "O", "O", "O", "O", "O", "O", "O", "O", "O", "O", "O", "Sn", "Sn", "Sn", "Sn", "Sn", "Sn", "Sn", "Sn", "Sn", "Sn", "Sn", "Sn", "Sn", "Ca", "Ca", "Ca", "Pb", "Pb", "Pb", "Ca", "Ca", "Ca", "Ca", "Pb", "Pb", "Pb"], "cell": [[5.708, 0.0, 0.0], [0.0, 5.708, 0.0], [0.0, -7.1e-05, 49.169177]], "positions": [[1.147875, 1.706125, 0.000201], [1.147875, 1.706099, 8.433148], [1.147875, 1.706073, 16.866095], [4.040652, 1.186626, 8.432775], [4.040652, 1.1866, 16.865722], [1.667348, 4.521348, 0.000172], [1.667348, 4.521322, 8.433119], [1.667348, 4.521296, 16.866066], [4.560125, 4.001849, 8.432746], [4.560125, 4.001823, 16.865693], [5.707819, 5.707994, 2.108237], [5.707819, 5.707968, 10.541184], [5.707819, 5.707942, 18.974131], [2.854379, 2.853994, 2.108237], [2.854379, 2.853968, 10.541184], [2.854379, 2.853942, 18.974131], [1.667348, 1.186639, 4.216301], [1.667348, 1.186613, 12.649248], [1.667348, 1.186587, 21.082195], [4.560125, 1.706112, 4.216674], [4.560125, 1.706086, 12.649621], [4.560125, 1.70606, 21.082568], [1.147875, 4.001862, 4.216272], [1.147875, 4.001836, 12.649219], [1.147875, 4.00181, 21.082166], [4.040652, 4.521335, 4.216646], [4.040652, 4.521309, 12.649593], [4.040652, 4.521283, 21.08254], [0.000181, 5.707981, 6.32471], [0.000181, 5.707955, 14.757657], [2.853621, 2.853981, 6.32471], [2.853621, 2.853955, 14.757657], [2.853621, 2.853929, 23.190604], [0.0, -0.0, 0.0], [0.0, 5.707974, 8.432947], [0.0, 5.707948, 16.865894], [2.854, 2.853974, 8.432947], [2.854, 2.853948, 16.865894], [0.0, 5.707987, 4.216473], [0.0, 5.707961, 12.64942], [0.0, 5.707935, 21.082367], [2.854, 2.853987, 4.216473], [2.854, 2.853961, 12.64942], [2.854, 2.853935, 21.082367], [2.854031, 5.707994, 2.108237], [2.854031, 5.707968, 10.541184], [2.854031, 5.707942, 18.974131], [5.707879, 2.853994, 2.108237], [5.707879, 2.853968, 10.541184], [5.707879, 2.853942, 18.974131], [2.853969, 5.707981, 6.32471], [2.853969, 5.707955, 14.757657], [0.000121, 2.853981, 6.32471], [0.000121, 2.853955, 14.757657], [0.000121, 2.853929, 23.190604], [1.254408, 1.592532, 24.832236], [1.254408, 1.592532, 32.825643], [1.254408, 1.592532, 40.81905], [4.028933, 1.185216, 25.577569], [4.028933, 1.185216, 33.570976], [4.028933, 1.185216, 41.564383], [4.028933, 1.185288, 0.388613], [1.679067, 4.522641, 24.800342], [1.679067, 4.522641, 32.793749], [1.679067, 4.52264, 40.787156], [4.453592, 4.115326, 25.545676], [4.453592, 4.115326, 33.539083], [4.453592, 4.115326, 41.53249], [4.453592, 4.115397, 0.35672], [0.547818, 0.015215, 27.187308], [0.547818, 0.015215, 35.180715], [0.547818, 0.015215, 43.174122], [2.429658, 3.075956, 27.187308], [2.429658, 3.075956, 35.180715], [2.429658, 3.075955, 43.174122], [1.254408, 1.592532, 29.542379], [1.254408, 1.592532, 37.535786], [1.254408, 1.592532, 45.529193], [4.028933, 1.185216, 28.797046], [4.028933, 1.185216, 36.790453], [4.028933, 1.185216, 44.78386], [1.679067, 4.522641, 29.574273], [1.679067, 4.522641, 37.56768], [1.679067, 4.522641, 45.561087], [4.453592, 4.115326, 28.82894], [4.453592, 4.115326, 36.822347], [4.453592, 4.115326, 44.815754], [5.160182, 5.692643, 23.190604], [5.160182, 5.692643, 31.184011], [5.160182, 5.692643, 39.177418], [5.160182, 5.692643, 47.170825], [3.278342, 2.631901, 31.184011], [3.278342, 2.631901, 39.177418], [3.278342, 2.631901, 47.170825], [0.0, 5.707929, 25.188956], [0.0, 5.707928, 33.182363], [0.0, 5.707928, 41.17577], [2.854, 2.853928, 25.188956], [2.854, 2.853929, 33.182363], [2.854, 2.853929, 41.17577], [2.854, 2.854, 0.0], [0.0, 5.707929, 29.185659], [0.0, 5.707929, 37.179066], [0.0, 5.707928, 45.172473], [2.854, 2.853929, 29.185659], [2.854, 2.853929, 37.179066], [2.854, 2.853928, 45.172473], [2.910882, 5.479569, 27.187308], [2.910882, 5.479568, 35.180715], [2.910882, 5.479568, 43.174122], [5.640601, 2.728253, 27.187308], [5.640601, 2.728253, 35.180715], [5.640601, 2.728252, 43.174122], [2.797118, 0.228289, 23.190604], [2.797118, 0.228289, 31.184011], [2.797118, 0.228289, 39.177418], [2.797118, 0.228289, 47.170825], [0.067399, 2.979604, 31.184011], [0.067399, 2.979604, 39.177418], [0.067399, 2.979604, 47.170825]]}, "structure_after_relaxing_A": {"symbols": ["O", "O", "O", "O", "O", "O", "O", "O", "O", "O", "O", "O", "O", "O", "O", "O", "O", "O", "O", "O", "O", "O", "O", "O", "O", "O", "O", "O", "O", "O", "O", "O", "O", "Hf", "Hf", "Hf", "Hf", "Hf", "Hf", "Hf", "Hf", "Hf", "Hf", "Hf", "Ba", "Ba", "Ba", "Sr", "Sr", "Sr", "Ba", "Ba", "Sr", "Sr", "Sr", "O", "O", "O", "O", "O", "O", "O", "O", "O", "O", "O", "O", "O", "O", "O", "O", "O", "O", "O", "O", "O", "O", "O", "O", "O", "O", "O", "O", "O", "O", "O", "O", "O", "O", "O", "O", "O", "O", "O", "Sn", "Sn", "Sn", "Sn", "Sn", "Sn", "Sn", "Sn", "Sn", "Sn", "Sn", "Sn", "Sn", "Ca", "Ca", "Ca", "Pb", "Pb", "Pb", "Ca", "Ca", "Ca", "Ca", "Pb", "Pb", "Pb"], "cell": [[5.708, 0.0, 0.0], [0.0, 5.708, 0.0], [0.0, -7.1e-05, 49.169177]], "positions": [[1.271308, 1.657813, -0.101506], [1.147875, 1.706099, 8.433148], [1.140267, 1.706491, 16.847817], [4.040652, 1.186626, 8.432775], [4.043624, 1.196179, 16.90972], [1.731457, 4.574976, -0.274678], [1.667348, 4.521322, 8.433119], [1.66605, 4.525751, 16.848606], [4.560125, 4.001849, 8.432746], [4.545246, 4.009356, 16.879472], [5.856835, 5.70444, 2.120052], [5.707819, 5.707968, 10.541184], [5.758861, 5.639807, 18.989681], [2.631109, 2.911595, 2.115132], [2.854379, 2.853968, 10.541184], [2.734483, 2.861736, 18.989902], [1.652841, 1.189485, 4.268135], [1.667348, 1.186613, 12.649248], [1.701621, 1.133011, 21.309791], [4.516976, 1.67343, 4.134864], [4.560125, 1.706086, 12.649621], [4.590833, 1.737497, 20.855351], [1.130442, 3.994234, 4.329345], [1.147875, 4.001836, 12.649219], [1.1372, 3.994157, 21.154553], [4.050507, 4.497206, 4.170052], [4.040652, 4.521309, 12.649593], [3.964624, 4.575703, 21.15387], [-0.037307, 5.746073, 6.328665], [0.000181, 5.707955, 14.757657], [2.908227, 2.847439, 6.323111], [2.853621, 2.853955, 14.757657], [3.171753, 2.623964, 23.147328], [-0.002162, 0.022348, 0.01649], [0.0, 5.707974, 8.432947], [0.00073, 5.708765, 16.874223], [2.854, 2.853974, 8.432947], [2.843927, 2.856649, 16.872576], [0.004937, 5.698293, 4.219308], [0.0, 5.707961, 12.64942], [-0.015795, 5.72198, 21.107447], [2.829694, 2.856427, 4.219195], [2.854, 2.853961, 12.64942], [2.869024, 2.854409, 21.101113], [2.864725, 5.718798, 2.102511], [2.854031, 5.707968, 10.541184], [2.85174, 5.720373, 19.016963], [5.721908, 2.821577, 2.162586], [5.707879, 2.853968, 10.541184], [5.74019, 2.89526, 18.932271], [2.853808, 5.698406, 6.322451], [2.853969, 5.707955, 14.757657], [-0.029189, 2.825492, 6.334586], [0.000121, 2.853955, 14.757657], [-0.011318, 2.88551, 23.10206], [1.181625, 1.670676, 24.914352], [1.254408, 1.592532, 32.825643], [1.257293, 1.5932, 40.817805], [3.996047, 1.107294, 25.499459], [4.028933, 1.185216, 33.570976], [4.031564, 1.187497, 41.568122], [4.124647, 1.285363, 0.217749], [1.721901, 4.532719, 24.726231], [1.679067, 4.522641, 32.793749], [1.679388, 4.52234, 40.783487], [4.55464, 4.011102, 25.338696], [4.453592, 4.115326, 33.539083], [4.455704, 4.118551, 41.536416], [4.54621, 4.063015, 0.288517], [0.535928, -0.04167, 27.16614], [0.547818, 0.015215, 35.180715], [0.552976, 0.016768, 43.167686], [2.466699, 3.101255, 27.154458], [2.429658, 3.075956, 35.180715], [2.438366, 3.083125, 43.174559], [1.260701, 1.590973, 29.503647], [1.254408, 1.592532, 37.535786], [1.250605, 1.610075, 45.526568], [4.026273, 1.177755, 28.782769], [4.028933, 1.185216, 36.790453], [4.022408, 1.170918, 44.81083], [1.679966, 4.518055, 29.562406], [1.679067, 4.522641, 37.56768], [1.719589, 4.555116, 45.548984], [4.454681, 4.119835, 28.811336], [4.453592, 4.115326, 36.822347], [4.489256, 4.091481, 44.846559], [5.344221, 5.7871, 23.156631], [5.167512, 5.692767, 31.177252], [5.160182, 5.692643, 39.177418], [5.247283, 5.693138, 47.156445], [3.275499, 2.630435, 31.175923], [3.278342, 2.631901, 39.177418], [3.256062, 2.661836, 47.170018], [0.045761, 5.694249, 25.15982], [0.0, 5.707928, 33.182363], [0.001614, 5.708987, 41.172554], [2.851475, 2.829141, 25.149212], [2.854, 2.853929, 33.182363], [2.856496, 2.856226, 41.175675], [2.89079, 2.90806, 0.036627], [-0.001381, 5.705985, 29.172961], [0.0, 5.707929, 37.179066], [0.023651, 5.706305, 45.162177], [2.86881, 2.856621, 29.168301], [2.854, 2.853929, 37.179066], [2.85125, 2.861622, 45.173707], [2.90988, 5.49034, 27.17992], [2.910882, 5.479568, 35.180715], [2.916685, 5.482733, 43.182184], [5.681763, 2.733566, 27.119347], [5.640601, 2.728253, 35.180715], [5.644953, 2.726322, 43.179739], [2.946108, 0.14653, 23.163108], [2.798513, 0.227036, 31.173693], [2.797118, 0.228289, 39.177418], [2.863325, 0.244223, 47.142808], [0.075972, 2.977438, 31.167121], [0.067399, 2.979604, 39.177418], [0.028645, 2.963802, 47.226861]]}}, "run_times": ["r²SCAN relaxation of a strained layer in the DFT code, 4 runs (20 atoms): 60 to 87 s each on 16 vCPUs (AMD EPYC, Intel Xeon).", "r²SCAN bands and permittivity of a strained layer in the DFT code, 2 runs (20 atoms): 163 to 230 s each on 16 vCPUs (Intel Xeon).", "r²SCAN, HSE06, dielectric-dependent hybrid and spin–orbit levels of a strained layer in the DFT code, 2 runs (20 atoms): 246 to 420 s each on 16 vCPUs (AMD EPYC, Intel Xeon).", "r²SCAN relaxation of the superlattice (120 atoms): 373 s on 16 vCPUs (Intel Xeon)."]}